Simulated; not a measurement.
{"material": "amorphous SiO₂/largely crystalline HfO₂ with an oxide layer of 75% Mg and 25% Ge", "family": "dipole layers between amorphous silica and largely crystalline hafnia", "design": {"dopant": "Ge", "codopant": "Mg", "share": 75}, "added_cations_1e14_per_cm2": {"Ge": 1.81, "Mg": 5.44}, "method": "Learned potentials made this structure. NEP89 quenched the two films, and PET-MAD relaxed them, and then, with every mass set to 25 u, melted the middle of the stack at 5000 K, held it at 3200 K for 4.5 ps, cooled it to 1400 K in 9 ps and then to 100 K, and relaxed it. r²SCAN at 500 eV (PAW, Γ point, dipole correction) then relaxed it for up to 12 steps, towards 0.12 eV/Å. Atoms tagged 0 stayed where the potentials put them, and those tagged 2 moved as one body. The undoped stacks' and crystalline oxides' values were calculated beforehand in the DFT code, with the same PAW files. A threshold shift is the vacuum step of a blank, which is the same stack with a layer of HfO₂, less this stack's.", "check_against_measurements": "This method missed its check: for six elements, differences between mean shifts were 0.32 V off, where 0.25 was allowed and predicting no change gives 0.44. That supports a large change's direction, and not its size. The other quantities are unchecked. No measured shift was compared for Ge.", "limits": "There is no silicon channel, gate metal or fixed charge, and the layer was put at the interface by hand. The potentials have no explicit long-range electrostatics. PET-MAD's energies favour large dipoles more than r²SCAN's do, so it probably exaggerates differences between layers. The slab's free faces can set its gap. The melt's height is fixed by an assumed volume for each oxide, which the added thickness mostly repeats.", "note": "This is one small glass. Its step scatters from glass to glass by 0.6 to 1.2 V, depending on the layer, so only the mean of many is a prediction. A state's shares are as the DFT code divides it among the atoms, and another division would give other shares.", "zero_of_the_shifts": "The blank only adds HfO₂ to HfO₂, which should shift nothing, yet its vacuum step lies 0.26 ± 0.05 V from that of the stack with no layer, for an unknown cause. So the zero of these shifts is unsure by about that much, and those from the blank were mostly more negative than the measured ones.", "threshold_shift_of_all_cells_V": {"mean": -0.305, "standard_error": 0.086, "cells": 127, "mean_from_the_stack_with_no_layer": -0.042}, "r2SCAN": {"vacuum_step_hafnia_less_silica_eV": 0.635, "slab_gap_eV": 3.539, "highest_filled_state_shares": {"Si": 0.0, "O": 0.96, "Hf": 0.04, "Mg": 0.0, "Ge": 0.0}, "lowest_empty_state_shares": {"Si": 0.25, "O": 0.67, "Hf": 0.02, "Mg": 0.06, "Ge": 0.01}, "threshold_shift_V": -1.902, "largest_force_left_eV_per_angstrom": 0.104, "dopants": {"Ge": {"effective_coordination_number": 4.1, "oxygen_bond_angstrom": 1.781, "share_of_its_oxygens_on_Si": 0.33, "share_of_its_oxygens_on_Hf": 0.67}, "Mg": {"effective_coordination_number": 3.95, "oxygen_bond_angstrom": 2.022, "share_of_its_oxygens_on_Si": 0.68, "share_of_its_oxygens_on_Hf": 0.41}}, "Si_O_Si_bridges": 38, "oxygens_on_one_Si": 20, "O_O_bonds": 0}, "structure_from_the_learned_potentials": {"cell_angstrom": [10.5, 10.5, 28.0], "elements": "Si O Si O O O O O O Si O O Si O O O Si O O O Si O O O Si O O O O O Si O Si Si Si Si Si Si O O O O O Si Si O O O Si O O Si O Si Si O O Si O Si O O O O Si O O O O O Si O O O O Hf O O O O Hf O O Hf O Hf Hf O O O O O Hf O Hf O Hf O Hf Hf Hf O Hf O Hf O Hf O Hf O O Hf O O Hf O Hf O O O O O O Hf Hf Hf Hf O O O O Hf O O O O O O O O O Hf O O O Mg Mg O O O Mg Mg O O Ge Mg O O Mg O O Ge", "tags": "110101100111101110000000111110101111000111001001001010011001101110010001122221121222121211112112111212122211222112112211121112211222222211112212111111111111111111", "positions_angstrom": [[1.796, 3.655, 11.073], [7.688, 3.087, 16.919], [9.562, 9.841, 6.316], [8.467, 7.637, 15.011], [8.583, 8.67, 5.708], [1.831, 8.718, 10.072], [3.347, 3.37, 10.707], [3.155, 3.699, 7.871], [9.185, 4.072, 5.611], [4.765, 2.363, 14.285], [8.014, 5.562, 13.032], [9.278, 3.43, 14.042], [7.508, 7.411, 9.503], [2.905, 9.26, 7.604], [3.663, 5.784, 9.649], [5.807, 3.057, 10.035], [3.071, 9.521, 9.195], [1.441, 1.63, 7.307], [7.373, 2.01, 5.791], [2.531, 6.176, 7.321], [7.741, 3.559, 6.242], [5.068, 5.57, 7.601], [2.299, 7.861, 5.38], [6.284, 1.317, 8.062], [8.188, 6.915, 16.463], [1.106, 3.152, 9.559], [7.74, 8.759, 10.433], [5.693, 0.968, 14.531], [4.002, 7.408, 11.665], [8.574, 0.166, 7.333], [4.7, 6.275, 10.796], [7.752, 3.458, 7.898], [1.194, 10.211, 10.494], [6.906, 2.541, 8.986], [7.596, 1.538, 11.662], [10.178, 0.182, 12.974], [7.122, 0.737, 6.806], [2.515, 6.272, 5.703], [0.587, 4.054, 7.327], [10.342, 0.282, 9.845], [9.301, 9.488, 13.608], [5.191, 4.991, 11.656], [2.121, 0.061, 5.403], [1.067, 1.28, 5.738], [9.627, 2.212, 15.016], [4.037, 5.784, 5.227], [10.129, 0.573, 5.404], [9.33, 3.993, 11.351], [3.575, 5.255, 8.155], [0.416, 9.106, 6.828], [1.443, 5.232, 11.247], [7.108, 8.424, 6.407], [1.109, 2.559, 11.978], [5.492, 5.781, 6.04], [1.964, 9.177, 6.278], [6.038, 6.991, 10.165], [4.587, 9.316, 9.58], [1.657, 3.068, 8.043], [7.347, 8.009, 7.966], [4.81, 3.459, 11.32], [8.614, 6.314, 9.581], [6.373, 9.893, 6.248], [4.689, 2.628, 12.704], [6.534, 0.412, 11.531], [8.507, 4.056, 12.726], [0.985, 2.749, 5.029], [1.237, 5.369, 5.155], [8.046, 1.821, 9.992], [6.233, 7.219, 5.774], [6.572, 4.59, 5.714], [0.334, 4.105, 5.726], [8.285, 1.168, 15.146], [5.866, 3.343, 15.061], [2.414, 8.156, 21.151], [0.651, 3.223, 22.966], [4.162, 7.042, 21.437], [5.908, 5.636, 20.952], [0.506, 9.276, 18.991], [5.556, 1.473, 17.068], [7.667, 0.416, 22.903], [5.784, 0.63, 18.876], [4.158, 3.227, 22.964], [0.657, 0.414, 22.908], [4.156, 1.792, 21.439], [10.313, 2.462, 16.41], [0.662, 7.04, 21.444], [9.385, 2.165, 18.22], [7.654, 3.226, 22.962], [7.624, 1.535, 19.285], [9.346, 3.945, 18.886], [9.137, 0.133, 17.494], [4.466, 4.491, 17.52], [9.405, 4.375, 22.539], [9.125, 1.096, 12.109], [3.448, 2.771, 17.489], [2.401, 0.379, 20.954], [9.013, 9.231, 19.06], [1.889, 7.174, 14.034], [5.129, 9.507, 14.397], [2.404, 4.374, 22.539], [2.683, 5.84, 18.425], [5.906, 2.907, 21.144], [9.554, 5.807, 18.805], [4.155, 5.666, 22.905], [0.652, 1.789, 21.437], [4.169, 8.475, 22.966], [5.4, 8.157, 18.024], [0.602, 1.533, 19.29], [5.908, 4.376, 22.533], [7.662, 8.475, 22.964], [5.913, 8.159, 21.142], [9.359, 9.56, 15.771], [0.944, 10.185, 12.116], [9.406, 5.635, 20.958], [2.027, 0.035, 18.914], [3.21, 9.468, 15.117], [9.416, 9.628, 22.535], [9.416, 8.157, 21.15], [4.054, 1.8, 19.247], [0.851, 6.52, 19.17], [8.161, 7.223, 19.341], [0.667, 8.472, 22.971], [2.624, 7.133, 16.863], [5.481, 9.098, 11.381], [8.435, 7.534, 12.97], [7.658, 1.791, 21.433], [5.915, 9.624, 22.534], [5.644, 8.802, 16.176], [2.039, 3.988, 18.053], [5.91, 0.383, 20.952], [7.654, 5.668, 22.911], [7.662, 7.042, 21.438], [4.159, 0.416, 22.907], [2.404, 2.903, 21.154], [9.411, 0.382, 20.948], [2.399, 5.631, 20.956], [0.756, 9.213, 15.813], [6.492, 8.44, 13.116], [4.226, 6.916, 19.196], [2.477, 0.463, 9.778], [0.656, 5.664, 22.916], [2.414, 9.625, 22.539], [6.842, 9.394, 18.709], [9.405, 2.91, 21.146], [10.105, 7.267, 12.013], [6.262, 4.584, 16.825], [10.144, 2.275, 10.667], [9.178, 5.728, 16.811], [7.303, 2.916, 12.44], [8.859, 8.235, 17.233], [10.022, 5.737, 10.761], [1.796, 7.07, 12.124], [3.412, 2.265, 15.158], [4.276, 9.892, 12.633], [2.137, 8.059, 15.442], [2.104, 0.642, 15.352], [2.306, 0.988, 17.228], [0.172, 1.051, 14.305], [8.54, 10.263, 9.495], [4.184, 9.68, 18.615], [6.687, 6.515, 16.911], [6.795, 1.977, 15.903]]}, "structure_after_r2SCAN": {"cell_angstrom": [10.5, 10.5, 28.0], "elements": "Si O Si O O O O O O Si O O Si O O O Si O O O Si O O O Si O O O O O Si O Si Si Si Si Si Si O O O O O Si Si O O O Si O O Si O Si Si O O Si O Si O O O O Si O O O O O Si O O O O Hf O O O O Hf O O Hf O Hf Hf O O O O O Hf O Hf O Hf O Hf Hf Hf O Hf O Hf O Hf O Hf O O Hf O O Hf O Hf O O O O O O Hf Hf Hf Hf O O O O Hf O O O O O O O O O Hf O O O Mg Mg O O O Mg Mg O O Ge Mg O O Mg O O Ge", "tags": "110101100111101110000000111110101111000111001001001010011001101110010001122221121222121211112112111212122211222112112211121112211222222211112212111111111111111111", "positions_angstrom": [[1.861, 3.556, 11.084], [8.027, 3.01, 16.798], [9.562, 9.841, 6.316], [8.793, 7.475, 14.945], [8.583, 8.67, 5.708], [1.91, 8.631, 10.01], [3.409, 3.267, 10.717], [3.155, 3.699, 7.871], [9.185, 4.072, 5.611], [5.032, 2.223, 14.252], [8.156, 5.461, 13.013], [9.469, 3.318, 14.009], [7.578, 7.28, 9.448], [2.905, 9.26, 7.604], [3.673, 5.739, 9.66], [5.877, 3.017, 10.049], [3.146, 9.469, 9.186], [1.441, 1.63, 7.307], [7.373, 2.01, 5.791], [2.531, 6.176, 7.321], [7.741, 3.559, 6.242], [5.068, 5.57, 7.601], [2.299, 7.861, 5.38], [6.284, 1.317, 8.062], [8.63, 6.743, 16.412], [1.143, 3.12, 9.557], [7.84, 8.558, 10.453], [5.992, 0.853, 14.418], [4.13, 7.37, 11.634], [8.574, 0.166, 7.333], [4.77, 6.202, 10.768], [7.752, 3.458, 7.898], [1.244, 10.105, 10.433], [6.959, 2.513, 8.99], [7.718, 1.484, 11.622], [10.306, 0.103, 12.922], [7.122, 0.737, 6.806], [2.515, 6.272, 5.703], [0.587, 4.054, 7.327], [10.38, 0.168, 9.797], [9.446, 9.396, 13.546], [5.215, 4.926, 11.656], [2.121, 0.061, 5.403], [1.067, 1.28, 5.738], [9.884, 2.111, 14.988], [4.037, 5.784, 5.227], [10.129, 0.573, 5.404], [9.434, 3.904, 11.322], [3.575, 5.255, 8.155], [0.416, 9.106, 6.828], [1.515, 5.126, 11.25], [7.108, 8.424, 6.407], [1.174, 2.426, 11.938], [5.492, 5.781, 6.04], [1.964, 9.177, 6.278], [6.111, 6.823, 10.066], [4.665, 9.252, 9.544], [1.657, 3.068, 8.043], [7.347, 8.009, 7.966], [4.87, 3.388, 11.325], [8.708, 6.2, 9.442], [6.373, 9.893, 6.248], [4.845, 2.525, 12.679], [6.758, 0.286, 11.325], [8.658, 3.956, 12.726], [0.985, 2.749, 5.029], [1.237, 5.369, 5.155], [8.148, 1.827, 9.952], [6.233, 7.219, 5.774], [6.572, 4.59, 5.714], [0.334, 4.105, 5.726], [8.577, 1.031, 15.126], [6.118, 3.218, 15.006], [2.935, 7.892, 21.055], [1.172, 2.959, 22.87], [4.684, 6.779, 21.342], [6.43, 5.372, 20.856], [1.008, 9.025, 18.878], [5.956, 1.24, 16.982], [8.188, 0.152, 22.807], [6.3, 0.427, 18.793], [4.68, 2.963, 22.869], [1.179, 0.15, 22.813], [4.678, 1.528, 21.344], [10.687, 2.316, 16.33], [1.184, 6.776, 21.349], [9.935, 1.927, 18.209], [8.176, 2.962, 22.866], [8.131, 1.303, 19.185], [9.659, 3.715, 18.785], [9.609, -0.051, 17.44], [4.811, 4.31, 17.458], [9.927, 4.112, 22.444], [9.237, 1.004, 12.053], [3.828, 2.539, 17.453], [2.923, 0.116, 20.859], [9.528, 8.998, 19.0], [2.068, 6.976, 14.008], [5.403, 9.394, 14.382], [2.926, 4.111, 22.444], [3.154, 5.596, 18.326], [6.428, 2.643, 21.049], [10.041, 5.549, 18.72], [4.677, 5.403, 22.81], [1.174, 1.525, 21.342], [4.69, 8.211, 22.87], [5.859, 7.956, 17.947], [1.115, 1.286, 19.214], [6.429, 4.113, 22.438], [8.184, 8.212, 22.868], [6.435, 7.896, 21.047], [9.674, 9.425, 15.71], [1.042, 10.071, 12.048], [9.927, 5.372, 20.863], [2.575, -0.269, 18.84], [3.513, 9.254, 15.055], [9.937, 9.364, 22.44], [9.938, 7.893, 21.055], [4.546, 1.573, 19.164], [1.338, 6.266, 19.102], [8.688, 6.986, 19.237], [1.189, 8.208, 22.876], [2.976, 6.942, 16.784], [5.591, 8.996, 11.349], [8.586, 7.437, 12.938], [8.18, 1.528, 21.338], [6.437, 9.361, 22.439], [6.021, 8.644, 16.089], [2.417, 3.74, 18.025], [6.432, 0.119, 20.856], [8.175, 5.404, 22.816], [8.184, 6.779, 21.343], [4.681, 0.152, 22.812], [2.925, 2.64, 21.058], [9.933, 0.118, 20.852], [2.92, 5.367, 20.86], [1.08, 9.101, 15.682], [6.658, 8.322, 13.051], [4.703, 6.689, 19.087], [2.526, 0.397, 9.763], [1.178, 5.4, 22.821], [2.936, 9.361, 22.444], [7.315, 9.174, 18.597], [9.926, 2.646, 21.05], [10.228, 7.163, 11.93], [6.628, 4.454, 16.824], [10.219, 2.182, 10.616], [9.656, 5.578, 16.715], [7.437, 2.822, 12.451], [9.304, 8.072, 17.142], [10.096, 5.638, 10.682], [1.834, 6.941, 12.125], [3.699, 2.079, 15.144], [4.514, 9.875, 12.612], [2.419, 7.866, 15.393], [2.372, 0.448, 15.323], [2.744, 0.745, 17.179], [0.38, 0.946, 14.218], [8.525, 10.18, 9.633], [4.642, 9.469, 18.557], [7.127, 6.363, 16.884], [7.116, 1.893, 15.838]]}, "run_times": ["melt and quench of 2 cells with the learned potential PET-MAD, 64 runs (162 atoms): 1,965 to 5,062 s each on 4 vCPUs (AMD EPYC, Intel Xeon).", "r²SCAN relaxation, 128 runs (162 atoms): 95 to 1,274 s each on 16 vCPUs (AMD EPYC, Intel Xeon).", "HSE06 single point, 3 runs (162 atoms): 422 to 584 s each on 16 vCPUs (AMD EPYC)."]}